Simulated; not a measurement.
{"material": "amorphous Be₀.₅Hf₀.₅O₀.₉₁N₀.₃₉ on monolayer MoS₂", "family": "amorphous insulators on monolayer channels", "design": {"channel": "MoS2", "host": "Hf", "guest": "Be", "share": 0.5, "nitrogen": 0.3}, "what": "one periodic stack of amorphous Be₀.₅Hf₀.₅O₀.₉₁N₀.₃₉ and monolayer MoS₂, with two interfaces", "formula": "Be29Hf29Mo12H8N24O55S24", "method": "A stack is periodic, with one perfect trigonal prismatic sheet of 12 formula units between the two faces of a film of the insulator. The film was melted and quenched alone by the learned potential PET-MAD, with every mass set to 25 u, and four hydrogens on each face, which extra anions balance (two H₂O in an oxide). Restraints kept it within 21 Å, the anions apart, and each hydrogen on an anion near its face. That potential, with D3's dispersion, laid the sheet on the film and set the stack's height. Then r²SCAN+rVV10 relaxed its atoms for up to about eight steps at Γ, and r²SCAN at one other k-point lined up the sheet and the film's middle by the potentials at their atoms. The insulator's edges are medians over 6 cells of the glass alone, which PET-MAD quenched and r²SCAN relaxed. They are from PBE0 with 1/ε∞ of exact exchange, in one snapshot of PET-MAD's zero-point and 300 K vibrations. The sheet is cut from the 2H crystal, as r²SCAN+rVV10 relaxes that. Its edges are the free sheet's in HSE06, each moved as spin–orbit coupling moves r²SCAN's. The code is our DFT code, but for the crystal, the spin–orbit shifts and the glass's ε∞, which are VASP's.", "check_against_measurements": {"summary": "This method failed its check, against 20 barriers for holes by photoemission on MoS₂ and WS₂ of one or more layers. A change of insulator was 1.31 eV off (root mean square), where 0.5 was allowed and predicting no change gives 1.28. The values were 1.0 eV off, and the worst, one each of TiO₂ and ZnO, 2.5 eV. Three changes of channel on silica were 0.95 eV off, against 0.57. Six conduction edges by internal photoemission were from 0.4 eV too low to 1.4 eV too high. These figures are from before hydrogen was tethered to the anions in the melt. The channel's gap, which the barrier for electrons subtracts, is unchecked, as are the density, the permittivity and the bonds.", "properties": {}}, "caveats": ["The barriers rest on the dipoles of the film's faces, which the potential and the assumed amount of hydrogen set, and the standard errors leave that out. The potential feels no long-range field, and nothing keeps a film unpolarised. So a stack's barriers are for the film's middle, between faces whose own can differ by 2 eV. An insulator that is grown on a sheet may meet it quite differently, and its screening of the sheet's gap isn't included.", "A stack has a gap if r²SCAN gives it over 0.3 eV at its one k-point. The others are averaged in, and the mean is unsound if they are the majority.", "By our own rule, a cell is partly crystallised if its cations' strongest Bragg peak is over half a perfect crystal's. Glassy ones have 0.15 to 0.4 of it, and some lie between.", "The hybrid's gaps of these glasses can miss those of real films by about 2 eV either way. Silica's is 9.9 eV against a measured 8.9 (Afanas'ev and Stesmans, 2000).", "The quick quench leaves defects in some films, such as molecules of water, or silicon with under four anions."], "against_photoemission": "This very pair wasn't compared. In the check's Hf₀.₆₄Al₀.₃₆O₁.₈₂ on multilayer MoS₂, the barrier for holes is 0.34 eV below one group's measured value. In the check's HfO₂ on multilayer MoS₂, the barrier for holes is 0.19 eV above the median of 2 series of measurements (whose values span 0.2 eV). Nitrogen moves the valence edge, and this design may miss by another amount.", "this_stack": {"electron_barrier_ev": 1.909, "hole_barrier_ev": 0.788, "r2scan_gap_at_one_k_point_ev": 1.74}, "mean_of_all_stacks": {"electron_barrier_ev": 2.311, "hole_barrier_ev": 0.383, "percent_with_a_gap": 100.0}, "partly_crystallised": false, "strongest_bragg_peak_of_the_cations": 0.161, "closest_pair_across_without_hydrogen": {"atoms": "S–Be", "angstrom": 2.4}, "hydrogens_on_no_anion": 0, "oxygens_with_two_or_more_hydrogens": 0, "quench_ps": 15.0, "structure_from_learned_potential": {"lattice_angstrom": [[11.0, 0.0, 0.0], [-5.5, 9.526, 0.0], [0.0, 0.0, 22.834]], "sites_fractional": [["Mo", 0.128, 0.6636, 0.0583], ["S", 0.7916, 0.3289, 0.9896], ["S", 0.7907, 0.3315, 0.1251], ["Mo", 0.2911, 0.9962, 0.0584], ["S", 0.9641, 0.6665, 0.9914], ["S", 0.9606, 0.6634, 0.1255], ["Mo", 0.1247, 0.1621, 0.058], ["S", 0.7942, 0.831, 0.9899], ["S", 0.7923, 0.8291, 0.1264], ["Mo", 0.292, 0.4959, 0.0575], ["S", 0.9584, 0.1628, 0.9901], ["S", 0.96, 0.1644, 0.1267], ["Mo", 0.4598, 0.8305, 0.058], ["S", 0.1254, 0.4964, 0.9895], ["S", 0.1272, 0.4969, 0.126], ["Mo", 0.456, 0.3286, 0.0577], ["S", 0.1259, 0.9966, 0.99], ["S", 0.1257, 0.9972, 0.1268], ["Mo", 0.6259, 0.6643, 0.0572], ["S", 0.2904, 0.3282, 0.9892], ["S", 0.2906, 0.3289, 0.126], ["Mo", 0.7934, 0.9968, 0.0586], ["S", 0.4591, 0.6639, 0.9892], ["S", 0.4594, 0.6632, 0.1252], ["Mo", 0.6248, 0.1625, 0.058], ["S", 0.2933, 0.8306, 0.9904], ["S", 0.2929, 0.8302, 0.1264], ["Mo", 0.7924, 0.4974, 0.0571], ["S", 0.4581, 0.1635, 0.9907], ["S", 0.4583, 0.1637, 0.1263], ["Mo", 0.9606, 0.8315, 0.0585], ["S", 0.6228, 0.4953, 0.9898], ["S", 0.6234, 0.4965, 0.1237], ["Mo", 0.9593, 0.3298, 0.0581], ["S", 0.6275, 0.9969, 0.9905], ["S", 0.6261, 0.997, 0.1265], ["Be", 0.7499, 0.5674, 0.413], ["Hf", 0.6037, 0.7382, 0.5391], ["Hf", 0.152, 0.7004, 0.7271], ["N", 0.683, 0.7639, 0.6286], ["N", 0.2404, 0.8783, 0.8418], ["Be", 0.1547, 0.4329, 0.598], ["Hf", 0.8016, 0.3144, 0.6544], ["Hf", 0.2213, 0.1168, 0.4276], ["O", 0.4494, 0.2811, 0.5853], ["Hf", 0.1468, 0.632, 0.4539], ["N", 0.0663, 0.9606, 0.3802], ["Hf", 0.3576, 0.0439, 0.7748], ["N", 0.0732, 0.1919, 0.8369], ["N", 0.9283, 0.8651, 0.719], ["Hf", 0.0014, 0.2958, 0.2839], ["Be", 0.468, 0.3248, 0.6558], ["O", 0.3461, 0.4051, 0.5078], ["O", 0.3835, 0.8095, 0.3985], ["O", 0.2315, 0.742, 0.529], ["O", 0.8312, 0.7271, 0.4199], ["O", 0.7279, 0.2962, 0.7369], ["N", 0.7979, 0.5878, 0.8722], ["O", 0.1273, 0.6596, 0.3613], ["O", 0.2402, 0.3538, 0.6129], ["O", 0.8796, 0.2408, 0.5123], ["O", 0.5054, 0.485, 0.6551], ["O", 0.4685, 0.8135, 0.6784], ["Hf", 0.5087, 0.8143, 0.7742], ["N", 0.9585, 0.8031, 0.28], ["Be", 0.5942, 0.3445, 0.7547], ["O", 0.094, 0.7861, 0.453], ["O", 0.5246, 0.0117, 0.7641], ["O", 0.4429, 0.5618, 0.3451], ["Hf", 0.9077, 0.9853, 0.7931], ["Be", 0.8033, 0.6765, 0.2607], ["O", 0.672, 0.6694, 0.2814], ["O", 0.9615, 0.5284, 0.688], ["Be", 0.1029, 0.9651, 0.7134], ["N", 0.9903, 0.3353, 0.6276], ["O", 0.5502, 0.8908, 0.5697], ["Hf", 0.6904, 0.0807, 0.529], ["Hf", 0.543, 0.2977, 0.3721], ["O", 0.1224, 0.4553, 0.5324], ["Be", 0.5593, 0.1251, 0.4451], ["O", 0.4525, 0.4943, 0.2363], ["O", 0.7561, 0.5283, 0.2345], ["Be", 0.3456, 0.3437, 0.5679], ["O", 0.1827, 0.0925, 0.7632], ["O", 0.4217, 0.0875, 0.4027], ["N", 0.3489, 0.2977, 0.3836], ["Hf", 0.7382, 0.0934, 0.3585], ["Be", 0.303, 0.7729, 0.8371], ["Be", 0.4378, 0.9639, 0.3717], ["O", 0.9801, 0.1616, 0.7298], ["Hf", 0.3618, 0.5302, 0.6909], ["N", 0.4436, 0.2431, 0.7176], ["O", 0.5369, 0.7104, 0.453], ["O", 0.2453, 0.3468, 0.7334], ["Be", 0.2845, 0.5109, 0.5128], ["Be", 0.2498, 0.9877, 0.6481], ["O", 0.5492, 0.0157, 0.3249], ["Be", 0.103, 0.2553, 0.7722], ["O", 0.5223, 0.3498, 0.2929], ["Hf", 0.6764, 0.9381, 0.6537], ["N", 0.9354, 0.2902, 0.3685], ["Be", 0.5986, 0.4962, 0.2549], ["Be", 0.1969, 0.1545, 0.8357], ["Be", 0.8322, 0.4518, 0.2292], ["O", 0.693, 0.2494, 0.4019], ["O", 0.0359, 0.7429, 0.6073], ["Hf", 0.0393, 0.314, 0.4481], ["Be", 0.9425, 0.2209, 0.8512], ["Be", 0.5155, 0.8343, 0.4328], ["O", 0.2041, 0.4595, 0.2914], ["O", 0.3432, 0.1703, 0.8476], ["O", 0.9228, 0.3974, 0.2439], ["N", 0.0649, 0.1469, 0.4588], ["Hf", 0.9057, 0.9343, 0.4523], ["Hf", 0.691, 0.1635, 0.8173], ["O", 0.4572, 0.8268, 0.8614], ["N", 0.8903, 0.3367, 0.8379], ["N", 0.4398, 0.7411, 0.2715], ["Hf", 0.6391, 0.3874, 0.5287], ["O", 0.7001, 0.5131, 0.7529], ["O", 0.6141, 0.3175, 0.8243], ["Hf", 0.0566, 0.1767, 0.6502], ["O", 0.9575, 0.4694, 0.452], ["N", 0.1226, 0.183, 0.2822], ["Be", 0.944, 0.3755, 0.5544], ["Hf", 0.9643, 0.9949, 0.3083], ["O", 0.9836, 0.8756, 0.8469], ["Hf", 0.9192, 0.8516, 0.6254], ["Be", 0.6473, 0.5958, 0.6194], ["Be", 0.834, 0.7464, 0.8525], ["Hf", 0.9941, 0.7435, 0.3684], ["O", 0.3316, 0.9681, 0.5954], ["Be", 0.4082, 0.1158, 0.5498], ["N", 0.8287, 0.0838, 0.2778], ["N", 0.2431, 0.5133, 0.4311], ["Be", 0.0748, 0.811, 0.8302], ["O", 0.7551, 0.9291, 0.5067], ["O", 0.8173, 0.9678, 0.3795], ["Hf", 0.4372, 0.4919, 0.4281], ["Hf", 0.3491, 0.7754, 0.6019], ["O", 0.5391, 0.0984, 0.8764], ["O", 0.3913, 0.6324, 0.5584], ["O", 0.5141, 0.6381, 0.7468], ["Be", 0.059, 0.4839, 0.66], ["O", 0.7925, 0.6269, 0.648], ["Hf", 0.3223, 0.3537, 0.2956], ["N", 0.2194, 0.5894, 0.6526], ["Be", 0.8563, 0.3966, 0.395], ["O", 0.6321, 0.5684, 0.5504], ["Be", 0.4947, 0.2108, 0.8672], ["O", 0.9593, 0.8739, 0.5324], ["O", 0.2737, 0.0695, 0.5074], ["N", 0.8179, 0.4326, 0.5799], ["Be", 0.9038, 0.5906, 0.6237], ["N", 0.2928, 0.6866, 0.7766], ["N", 0.2293, 0.9065, 0.7106], ["O", 0.6934, 0.1236, 0.6207], ["O", 0.8807, 0.0274, 0.6177], ["O", 0.7966, 0.0625, 0.839], ["O", 0.7146, 0.9237, 0.7365], ["O", 0.6062, 0.002, 0.443], ["Hf", 0.8418, 0.4745, 0.8033], ["O", 0.0143, 0.67, 0.7926], ["N", 0.6061, 0.4456, 0.4416], ["O", 0.7387, 0.7743, 0.8132], ["N", 0.5647, 0.1718, 0.5144], ["N", 0.132, 0.0366, 0.6414], ["Be", 0.3024, 0.2388, 0.7368], ["O", 0.8279, 0.5215, 0.3688], ["Hf", 0.141, 0.8694, 0.5354], ["Hf", 0.7233, 0.6943, 0.7283], ["Be", 0.5201, 0.6381, 0.2766], ["Hf", 0.2944, 0.6284, 0.3421], ["H", 0.7712, 0.0481, 0.2404], ["H", 0.0341, 0.8168, 0.2504], ["H", 0.5011, 0.8466, 0.2789], ["H", 0.3961, 0.7293, 0.2312], ["H", 0.8467, 0.5841, 0.9094], ["H", 0.6936, 0.5259, 0.8797], ["H", 0.4935, 0.9216, 0.8787], ["H", 0.271, 0.9377, 0.8789]]}, "structure_after_r2scan": {"lattice_angstrom": [[11.0, 0.0, 0.0], [-5.5, 9.526, 0.0], [0.0, 0.0, 22.834]], "sites_fractional": [["Mo", 0.1362, 0.7145, 0.0569], ["S", 0.8011, 0.3799, 0.988], ["S", 0.801, 0.3826, 0.1233], ["Mo", 0.3016, 0.048, 0.0564], ["S", 0.9712, 0.7166, 0.9886], ["S", 0.9683, 0.7143, 0.1246], ["Mo", 0.1347, 0.214, 0.0558], ["S", 0.8026, 0.8825, 0.9883], ["S", 0.8027, 0.881, 0.1257], ["Mo", 0.3013, 0.547, 0.0565], ["S", 0.9672, 0.214, 0.988], ["S", 0.9705, 0.2162, 0.1255], ["Mo", 0.4695, 0.8813, 0.0573], ["S", 0.1354, 0.5481, 0.9878], ["S", 0.1355, 0.5476, 0.1252], ["Mo", 0.4671, 0.3814, 0.0562], ["S", 0.1352, 0.0475, 0.9875], ["S", 0.1355, 0.0484, 0.1249], ["Mo", 0.6353, 0.7153, 0.0566], ["S", 0.3009, 0.381, 0.9872], ["S", 0.2999, 0.3794, 0.1245], ["Mo", 0.8026, 0.0484, 0.0578], ["S", 0.4686, 0.7143, 0.9887], ["S", 0.4683, 0.7132, 0.1249], ["Mo", 0.6343, 0.2134, 0.0566], ["S", 0.3036, 0.8814, 0.9889], ["S", 0.3019, 0.8816, 0.1254], ["Mo", 0.801, 0.5489, 0.0557], ["S", 0.469, 0.2154, 0.9881], ["S", 0.4677, 0.215, 0.1249], ["Mo", 0.9694, 0.8821, 0.0566], ["S", 0.6331, 0.5487, 0.9879], ["S", 0.634, 0.5483, 0.1235], ["Mo", 0.969, 0.3815, 0.0564], ["S", 0.6372, 0.0471, 0.9893], ["S", 0.6354, 0.0482, 0.126], ["Be", 0.7466, 0.5554, 0.4126], ["Hf", 0.5989, 0.7275, 0.5398], ["Hf", 0.1544, 0.6837, 0.7294], ["N", 0.6833, 0.7526, 0.6286], ["N", 0.2429, 0.8651, 0.8412], ["Be", 0.1521, 0.4291, 0.6005], ["Hf", 0.7992, 0.3063, 0.6556], ["Hf", 0.2179, 0.1067, 0.4275], ["O", 0.4462, 0.2723, 0.5852], ["Hf", 0.1417, 0.619, 0.4566], ["N", 0.0606, 0.948, 0.3815], ["Hf", 0.3572, 0.0295, 0.7727], ["N", 0.0678, 0.1726, 0.8365], ["N", 0.9247, 0.847, 0.7187], ["Hf", 0.9973, 0.287, 0.2841], ["Be", 0.4652, 0.3157, 0.6558], ["O", 0.3416, 0.3938, 0.5082], ["O", 0.3849, 0.801, 0.3962], ["O", 0.2333, 0.7355, 0.5294], ["O", 0.8284, 0.7145, 0.421], ["O", 0.7172, 0.2691, 0.7373], ["N", 0.7973, 0.5688, 0.868], ["O", 0.1239, 0.6477, 0.3626], ["O", 0.2385, 0.347, 0.6136], ["O", 0.8775, 0.2275, 0.5134], ["O", 0.5049, 0.4769, 0.6562], ["O", 0.4665, 0.785, 0.6792], ["Hf", 0.5173, 0.7992, 0.7784], ["N", 0.957, 0.794, 0.2808], ["Be", 0.5918, 0.3253, 0.7543], ["O", 0.0925, 0.7758, 0.4534], ["O", 0.5215, 0.9922, 0.7661], ["O", 0.4382, 0.5495, 0.3459], ["Hf", 0.9052, 0.9689, 0.7923], ["Be", 0.8022, 0.6662, 0.2622], ["O", 0.671, 0.6577, 0.2846], ["O", 0.9621, 0.4869, 0.7088], ["Be", 0.0994, 0.9491, 0.7126], ["N", 0.9856, 0.3224, 0.6282], ["O", 0.5469, 0.8799, 0.5721], ["Hf", 0.6871, 0.0693, 0.5304], ["Hf", 0.5405, 0.2851, 0.3715], ["O", 0.1183, 0.4475, 0.5337], ["Be", 0.5556, 0.1131, 0.4458], ["O", 0.4531, 0.4872, 0.2366], ["O", 0.7535, 0.5205, 0.2326], ["Be", 0.3424, 0.3348, 0.5688], ["O", 0.1797, 0.0757, 0.7625], ["O", 0.4185, 0.0763, 0.4032], ["N", 0.3476, 0.2873, 0.3831], ["Hf", 0.7349, 0.0834, 0.3596], ["Be", 0.3056, 0.7597, 0.8373], ["Be", 0.4351, 0.955, 0.3709], ["O", 0.9805, 0.1473, 0.7293], ["Hf", 0.3619, 0.5254, 0.6927], ["N", 0.4399, 0.2285, 0.7165], ["O", 0.5335, 0.7001, 0.4535], ["O", 0.2446, 0.3361, 0.7343], ["Be", 0.2799, 0.499, 0.5139], ["Be", 0.2509, 0.9786, 0.6481], ["O", 0.5485, 0.0121, 0.3245], ["Be", 0.1015, 0.2419, 0.7723], ["O", 0.5225, 0.3409, 0.2927], ["Hf", 0.6735, 0.926, 0.6546], ["N", 0.9317, 0.2808, 0.3689], ["Be", 0.5974, 0.4881, 0.256], ["Be", 0.1917, 0.1347, 0.8346], ["Be", 0.826, 0.4398, 0.2258], ["O", 0.69, 0.2384, 0.4031], ["O", 0.0297, 0.726, 0.604], ["Hf", 0.0355, 0.3021, 0.449], ["Be", 0.9371, 0.2014, 0.85], ["Be", 0.5131, 0.8247, 0.4329], ["O", 0.2002, 0.449, 0.2911], ["O", 0.3381, 0.1535, 0.8474], ["O", 0.9146, 0.3824, 0.2417], ["N", 0.0611, 0.1353, 0.4594], ["Hf", 0.9007, 0.9223, 0.453], ["Hf", 0.686, 0.1491, 0.8198], ["O", 0.4581, 0.8137, 0.8638], ["N", 0.8878, 0.3193, 0.8372], ["N", 0.4396, 0.7315, 0.2734], ["Hf", 0.6344, 0.3754, 0.5275], ["O", 0.701, 0.4934, 0.7501], ["O", 0.6067, 0.2979, 0.823], ["Hf", 0.0556, 0.1657, 0.6493], ["O", 0.9524, 0.4575, 0.4528], ["N", 0.1201, 0.1739, 0.2841], ["Be", 0.9428, 0.3616, 0.5559], ["Hf", 0.9619, 0.9849, 0.3094], ["O", 0.9811, 0.859, 0.8467], ["Hf", 0.9161, 0.8401, 0.625], ["Be", 0.6435, 0.5844, 0.6185], ["Be", 0.8318, 0.7277, 0.8502], ["Hf", 0.9911, 0.7312, 0.37], ["O", 0.3313, 0.9595, 0.5953], ["Be", 0.4052, 0.1061, 0.5504], ["N", 0.8279, 0.0743, 0.2791], ["N", 0.2404, 0.5038, 0.4322], ["Be", 0.0764, 0.7977, 0.8319], ["O", 0.7513, 0.9185, 0.5081], ["O", 0.8126, 0.9572, 0.3809], ["Hf", 0.4345, 0.4805, 0.4289], ["Hf", 0.3447, 0.7632, 0.6035], ["O", 0.5353, 0.0863, 0.8806], ["O", 0.3867, 0.6206, 0.56], ["O", 0.515, 0.6213, 0.7496], ["Be", 0.0555, 0.4572, 0.6699], ["O", 0.7897, 0.6103, 0.6451], ["Hf", 0.3204, 0.3452, 0.2962], ["N", 0.2099, 0.5753, 0.654], ["Be", 0.853, 0.3853, 0.3958], ["O", 0.6276, 0.5567, 0.5498], ["Be", 0.489, 0.1959, 0.8668], ["O", 0.9589, 0.8646, 0.5319], ["O", 0.2719, 0.062, 0.5074], ["N", 0.8173, 0.4216, 0.5782], ["Be", 0.8896, 0.5821, 0.6075], ["N", 0.298, 0.6722, 0.7775], ["N", 0.2287, 0.8902, 0.7092], ["O", 0.6935, 0.1149, 0.6223], ["O", 0.8774, 0.0149, 0.6192], ["O", 0.7906, 0.0447, 0.8385], ["O", 0.7147, 0.9109, 0.7364], ["O", 0.6024, 0.991, 0.4443], ["Hf", 0.8499, 0.4592, 0.7968], ["O", 0.0196, 0.6588, 0.7952], ["N", 0.6024, 0.4334, 0.4412], ["O", 0.7349, 0.758, 0.8126], ["N", 0.5611, 0.1611, 0.5151], ["N", 0.1296, 0.0235, 0.6413], ["Be", 0.2991, 0.2253, 0.7371], ["O", 0.8244, 0.5089, 0.3687], ["Hf", 0.1413, 0.8615, 0.5351], ["Hf", 0.7198, 0.6736, 0.7266], ["Be", 0.519, 0.6289, 0.2794], ["Hf", 0.289, 0.6162, 0.3435], ["H", 0.7673, 0.0391, 0.2425], ["H", 0.0352, 0.8065, 0.253], ["H", 0.4979, 0.8375, 0.2805], ["H", 0.3984, 0.7182, 0.2325], ["H", 0.8441, 0.5627, 0.9054], ["H", 0.6927, 0.5031, 0.874], ["H", 0.4914, 0.9085, 0.8807], ["H", 0.2795, 0.9296, 0.8766]]}, "definitions": "The barrier for holes is the channel's valence edge less the insulator's, and that for electrons is the insulator's conduction edge less the channel's. By our own rule, the glass's valence edge passes over one filled level for every 20 anions, which in oxides usually puts it 0.2 to 0.7 eV under the highest, and with nitrogen can put it further. Its conduction edge passes over up to as many empty levels that are spread over fewer than ten atoms.", "run_times": ["r²SCAN and HSE06 on the channel in our DFT code, 2 runs (3 to 12 atoms): 8 to 30 s each on 16 vCPUs (AMD EPYC, Intel Xeon).", "melt, quench and vibrations of the glass with PET-MAD, 6 runs (120 atoms): 2,384 to 2,789 s each on 4 vCPUs (AMD EPYC).", "r²SCAN relaxation of the glass in our DFT code, 6 runs (120 atoms): 161 to 2,088 s each on 16 vCPUs (AMD EPYC, Intel Xeon).", "levels of the glass in our DFT code, once with HSE06 and twice with dielectric-dependent PBE0, 6 runs (120 atoms): 482 to 999 s each on 16 vCPUs (AMD EPYC, Intel Xeon).", "melt and quench of the film with PET-MAD, 16 runs (145 atoms): 2,393 to 2,933 s each on 4 vCPUs (AMD EPYC).", "relaxation of the sheet on the film with PET-MAD and D3, 16 runs (181 atoms): 491 to 1,113 s each on 4 vCPUs (AMD EPYC).", "r²SCAN+rVV10 relaxation of the stack in our DFT code, 16 runs (181 atoms): 78 to 226 s each on 16 vCPUs (AMD EPYC, Intel Xeon)."]}